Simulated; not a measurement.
{"formula": "C21H18O7", "space_group": "P1", "property": "electric field gradients and quadrupole couplings", "method": {"name": "r²SCAN+rVV10", "program": "dft", "known_error": "In our tests on 74 crystals, 83 quadrupole couplings of various elements lay typically 10% from the measured ones, and within 25% four times in five, though small ones can be far off."}, "notes": ["The gradients are for atoms at rest. Vzz is the tensor's principal value of largest size. A coupling is the size of eQVzz/h, for the isotope's tabulated quadrupole moment Q (Stone, IAEA, INDC(NDS)-0833, 2021). A site's number counts its element's sites in the structure's order.", "Our tests had no ²H. Where water or a CH₃, NH₃ or NH₄ group turns, a measured coupling is an average, and can be far smaller."], "caution": "Some of these results are doubtful; see the notes after them.", "values": {"sites": {"C1": {"Vzz_1e21_V_per_m2": 2.02, "asymmetry": 0.68}, "C2": {"Vzz_1e21_V_per_m2": 4.77, "asymmetry": 0.09}, "C3": {"Vzz_1e21_V_per_m2": 1.38, "asymmetry": 0.25}, "C4": {"Vzz_1e21_V_per_m2": -3.13, "asymmetry": 0.38}, "C5": {"Vzz_1e21_V_per_m2": 4.3, "asymmetry": 0.26}, "C6": {"Vzz_1e21_V_per_m2": 2.38, "asymmetry": 0.23}, "C7": {"Vzz_1e21_V_per_m2": -2.5, "asymmetry": 0.92}, "C8": {"Vzz_1e21_V_per_m2": 2.02, "asymmetry": 0.21}, "C9": {"Vzz_1e21_V_per_m2": -3.08, "asymmetry": 0.42}, "C10": {"Vzz_1e21_V_per_m2": 3.35, "asymmetry": 0.13}, "C11": {"Vzz_1e21_V_per_m2": 2.99, "asymmetry": 0.14}, "C12": {"Vzz_1e21_V_per_m2": 2.57, "asymmetry": 0.32}, "C13": {"Vzz_1e21_V_per_m2": 3.21, "asymmetry": 0.27}, "C14": {"Vzz_1e21_V_per_m2": 4.76, "asymmetry": 0.1}, "C15": {"Vzz_1e21_V_per_m2": -3.83, "asymmetry": 0.26}, "C16": {"Vzz_1e21_V_per_m2": 1.53, "asymmetry": 0.51}, "C17": {"Vzz_1e21_V_per_m2": 3.69, "asymmetry": 1.0}, "C18": {"Vzz_1e21_V_per_m2": -3.56, "asymmetry": 0.37}, "C19": {"Vzz_1e21_V_per_m2": 0.42, "asymmetry": 0.47}, "C20": {"Vzz_1e21_V_per_m2": 4.27, "asymmetry": 0.05}, "C21": {"Vzz_1e21_V_per_m2": 4.11, "asymmetry": 0.54}, "H1": {"Vzz_1e21_V_per_m2": 2.64, "asymmetry": 0.08, "isotope": "2H", "quadrupole_coupling_size_MHz": 0.183, "highest_NQR_line_MHz": 0.141}, "H2": {"Vzz_1e21_V_per_m2": 2.68, "asymmetry": 0.09, "isotope": "2H", "quadrupole_coupling_size_MHz": 0.185, "highest_NQR_line_MHz": 0.143}, "H3": {"Vzz_1e21_V_per_m2": 2.76, "asymmetry": 0.04, "isotope": "2H", "quadrupole_coupling_size_MHz": 0.191, "highest_NQR_line_MHz": 0.145}, "H4": {"Vzz_1e21_V_per_m2": 2.88, "asymmetry": 0.05, "isotope": "2H", "quadrupole_coupling_size_MHz": 0.199, "highest_NQR_line_MHz": 0.152}, "H5": {"Vzz_1e21_V_per_m2": 2.81, "asymmetry": 0.06, "isotope": "2H", "quadrupole_coupling_size_MHz": 0.194, "highest_NQR_line_MHz": 0.149}, "H6": {"Vzz_1e21_V_per_m2": 2.83, "asymmetry": 0.12, "isotope": "2H", "quadrupole_coupling_size_MHz": 0.196, "highest_NQR_line_MHz": 0.152}, "H7": {"Vzz_1e21_V_per_m2": 2.65, "asymmetry": 0.09, "isotope": "2H", "quadrupole_coupling_size_MHz": 0.183, "highest_NQR_line_MHz": 0.142}, "H8": {"Vzz_1e21_V_per_m2": 2.84, "asymmetry": 0.07, "isotope": "2H", "quadrupole_coupling_size_MHz": 0.196, "highest_NQR_line_MHz": 0.151}, "H9": {"Vzz_1e21_V_per_m2": 2.91, "asymmetry": 0.04, "isotope": "2H", "quadrupole_coupling_size_MHz": 0.201, "highest_NQR_line_MHz": 0.153}, "H10": {"Vzz_1e21_V_per_m2": 2.85, "asymmetry": 0.1, "isotope": "2H", "quadrupole_coupling_size_MHz": 0.197, "highest_NQR_line_MHz": 0.153}, "H11": {"Vzz_1e21_V_per_m2": 2.72, "asymmetry": 0.08, "isotope": "2H", "quadrupole_coupling_size_MHz": 0.188, "highest_NQR_line_MHz": 0.144}, "H12": {"Vzz_1e21_V_per_m2": 2.67, "asymmetry": 0.07, "isotope": "2H", "quadrupole_coupling_size_MHz": 0.184, "highest_NQR_line_MHz": 0.141}, "H13": {"Vzz_1e21_V_per_m2": 2.69, "asymmetry": 0.1, "isotope": "2H", "quadrupole_coupling_size_MHz": 0.186, "highest_NQR_line_MHz": 0.144}, "H14": {"Vzz_1e21_V_per_m2": 2.77, "asymmetry": 0.08, "isotope": "2H", "quadrupole_coupling_size_MHz": 0.191, "highest_NQR_line_MHz": 0.148}, "H15": {"Vzz_1e21_V_per_m2": 1.1, "asymmetry": 0.41, "isotope": "2H", "quadrupole_coupling_size_MHz": 0.076, "highest_NQR_line_MHz": 0.065}, "H16": {"Vzz_1e21_V_per_m2": 2.91, "asymmetry": 0.08, "isotope": "2H", "quadrupole_coupling_size_MHz": 0.201, "highest_NQR_line_MHz": 0.155}, "H17": {"Vzz_1e21_V_per_m2": 2.77, "asymmetry": 0.1, "isotope": "2H", "quadrupole_coupling_size_MHz": 0.191, "highest_NQR_line_MHz": 0.148}, "H18": {"Vzz_1e21_V_per_m2": 2.99, "asymmetry": 0.1, "isotope": "2H", "quadrupole_coupling_size_MHz": 0.206, "highest_NQR_line_MHz": 0.16}, "O1": {"Vzz_1e21_V_per_m2": 17.8, "asymmetry": 0.67, "Vzz_axis": "at 31° to its shortest bond (to C)", "isotope": "17O", "quadrupole_coupling_size_MHz": 11.0, "highest_NQR_line_MHz": 3.08}, "O2": {"Vzz_1e21_V_per_m2": 18.6, "asymmetry": 0.93, "Vzz_axis": "at 31° to its shortest bond (to C)", "isotope": "17O", "quadrupole_coupling_size_MHz": 11.5, "highest_NQR_line_MHz": 3.09}, "O3": {"Vzz_1e21_V_per_m2": 17.4, "asymmetry": 0.73, "Vzz_axis": "at 31° to its shortest bond (to C)", "isotope": "17O", "quadrupole_coupling_size_MHz": 10.8, "highest_NQR_line_MHz": 2.98}, "O4": {"Vzz_1e21_V_per_m2": 15.4, "asymmetry": 0.21, "Vzz_axis": "at 27° to its shortest bond (to C)", "isotope": "17O", "quadrupole_coupling_size_MHz": 9.5, "highest_NQR_line_MHz": 2.83}, "O5": {"Vzz_1e21_V_per_m2": 11.5, "asymmetry": 0.12, "Vzz_axis": "at 63° to the line to its nearest atom, an H", "isotope": "17O", "quadrupole_coupling_size_MHz": 7.11, "highest_NQR_line_MHz": 2.13}, "O6": {"Vzz_1e21_V_per_m2": -14.0, "asymmetry": 0.21, "Vzz_axis": "at 90° to its shortest bond (to C)", "isotope": "17O", "quadrupole_coupling_size_MHz": 8.66, "highest_NQR_line_MHz": 2.57}, "O7": {"Vzz_1e21_V_per_m2": -12.5, "asymmetry": 0.59, "Vzz_axis": "at 85° to its shortest bond (to C)", "isotope": "17O", "quadrupole_coupling_size_MHz": 7.71, "highest_NQR_line_MHz": 2.18}}}, "structure": {"cell": {"a": 3.753, "b": 8.085, "c": 14.442, "alpha": 72.1, "beta": 85.26, "gamma": 84.18}, "sites": [["C", "1a", 0, 0, 0], ["C", "1a", 0.0504, 0.2601, 0.4508], ["C", "1a", 0.0446, 0.9755, 0.2118], ["C", "1a", 0.066, 0.9811, 0.3061], ["C", "1a", 0.1088, 0.1259, 0.0326], ["C", "1a", 0.1384, 0.1188, 0.1327], ["C", "1a", 0.1858, 0.1278, 0.3239], ["C", "1a", 0.2562, 0.265, 0.1499], ["C", "1a", 0.2799, 0.27, 0.2446], ["C", "1a", 0.3698, 0.5703, 0.6574], ["C", "1a", 0.3957, 0.7394, 0.5942], ["C", "1a", 0.472, 0.5254, 0.7525], ["C", "1a", 0.5249, 0.8644, 0.6267], ["C", "1a", 0.507, 0.5475, 0.1858], ["C", "1a", 0.6027, 0.6521, 0.7843], ["C", "1a", 0.6289, 0.8224, 0.7227], ["C", "1a", 0.7602, 0.9463, 0.7618], ["C", "1a", 0.8492, 0.7151, 0.9171], ["C", "1a", 0.8516, 0.8962, 0.8596], ["C", "1a", 0.8482, 0.7019, 0.3757], ["C", "1a", 0.964, 0.0295, 0.8972], ["H", "1a", 0.0451, 0.6367, 0.3356], ["H", "1a", -0.0404, 0.2028, 0.5266], ["H", "1a", 0.1769, 0.2471, 0.9785], ["H", "1a", 0.2651, 0.4718, 0.6326], ["H", "1a", 0.3075, 0.7755, 0.5207], ["H", "1a", 0.3257, 0.3744, 0.0881], ["H", "1a", 0.2881, 0.6084, 0.1382], ["H", "1a", 0.4503, 0.3954, 0.8023], ["H", "1a", 0.5458, 0.9956, 0.5785], ["H", "1a", 0.5979, 0.6416, 0.2167], ["H", "1a", 0.5979, 0.7356, 0.3381], ["H", "1a", 0.7258, 0.5019, 0.1432], ["H", "1a", 0.8232, 0.3231, 0.4069], ["H", "1a", 0.798, 0.6155, 0.4491], ["H", "1a", 0.8988, 0.1661, 0.7514], ["H", "1a", 0.9325, 0.8751, 0.0487], ["H", "1a", 1.2421, 0.3557, 0.4458], ["H", "1a", 0.9441, 0.8644, 0.1989], ["O", "1a", -0.0229, 0.8523, 0.3879], ["O", "1a", 0.2178, 0.119, 0.418], ["O", "1a", 0.3917, 0.4072, 0.2669], ["O", "1a", 0.7086, 0.6022, 0.8773], ["O", "1a", 0.7899, 0.105, 0.705], ["O", "1a", 0.9669, 0.6481, 0.9971], ["O", "1a", 1.0145, 0.1782, 0.8367]], "relaxed_in": "r²SCAN+rVV10", "starting_structure": "a measured one from the Crystallography Open Database"}, "ground_state": {"method": "r²SCAN+rVV10", "program": "dft", "energy_above_hull_meV_per_atom": 251, "magnetic_order": "none"}, "notes_on_the_results": {"notes": ["By Löwdin's projections, O1's p orbital along the axis of Vzz holds 1.24 electrons, and the two across it 1.73 each on average; O2's p orbital along the axis of Vzz holds 1.24 electrons, and the two across it 1.74 each on average; O3's p orbital along the axis of Vzz holds 1.26 electrons, and the two across it 1.73 each on average. These counts move charge from anions to cations, so they compare only between sites with like neighbours, and to about 0.03 electron. In our tests such counts followed large changes of a gradient, but not always those of about 10%.", "Where the asymmetry is near 1, Vzz's sign and axis say little.", "The remaining notes are on the crystal's structure and ground state.", "Its volume ends 10% smaller and its cell's a ends 9% shorter than in the measured structure from which it began. The calculation leaves out thermal and zero-point expansion.", "In our tests on crystals of molecules, so narrow a gap in r²SCAN+rVV10 was typically 25 to 40% narrower than HSE06's, which may itself be too narrow."]}, "run_times": {"this_property": ["r²SCAN+rVV10 single point with electric field gradients (46 atoms, 112 k-points): 29 s on 16 vCPUs (AMD EPYC).", "r²SCAN+rVV10 single point (46 atoms, 112 k-points): 48 s on 16 vCPUs (AMD EPYC).", "Together these used 21 vCPU-minutes."]}}